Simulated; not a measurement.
{"formula": "Hf5ZrIn6", "space_group": "Cmmm", "property": "Bader charges", "method": {"name": "r²SCAN, with Bader's analysis of the density", "program": "our DFT code", "known_error": "In our tests on over 100 crystals, our DFT code's and VASP's mean charges of an element differed by 0.01 e in the median, and by about 0.3 e at most, in perchlorates, where our DFT code's match a calculation with all the electrons."}, "notes": ["A Bader charge is not an oxidation state: in a salt it's usually smaller, and in an alloy it also counts how the atoms share the space.", "Our own script averages the atoms' charges, and gives any maximum of the density on a bond between two like atoms of a non-metal or metalloid to those atoms.", "Electrons between the atoms, as in an electride, count as an atom's unless the density has a maximum there.", "The values leave out spin–orbit coupling."], "structure": {"cell": {"a": 4.394, "b": 13.188, "c": 8.88}, "sites": [["Hf", "2a", 0, 0, 0], ["Hf", "4i", 0, 0.3333, 0], ["Hf", "4j", 0, 0.3321, 0.5], ["Zr", "2d", 0, 0, 0.5], ["In", "4l", 0, 0.5, 0.2493], ["In", "8n", 0, 0.1669, 0.2492]], "relaxed_in": "r²SCAN", "starting_structure": "a calculated one from the Alexandria database"}, "values": {"mean_charges_e": {"Hf": 0.78, "Zr": 0.88, "In": -0.8}, "mean_basin_volumes_Å3": {"Hf": 18.6, "Zr": 17.9, "In": 24.4}}, "ground_state": {"method": "r²SCAN", "program": "our DFT code", "energy_above_hull_meV_per_atom": 0, "magnetic_order": "none"}, "run_times": {"this_property": ["Our DFT code, r²SCAN single point with Bader charges (12 atoms, 400 k-points): 36 s on 16 vCPUs (Intel Xeon)."]}}